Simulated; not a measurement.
{"formula": "K2CrSnF6", "space_group": "C2/m", "property": "magnetic ground state among collinear orders", "method": {"name": "r²SCAN+U (U = 1 eV on Cr)", "program": "dft", "known_error": "On oxides and halides with a U in our tests, it told rightly whether a magnet has a net moment or is an antiferromagnet in 158 of 184, missed measured ordered moments by 0.3 μB on average, and gave an order to 10 of 11 that really have none. Its competing phases and elements may have used any of our builds. Put on one zero, their energies agreed within 0.13 meV per atom in nine of ten, but about one magnetic run in fifty ended in another state."}, "notes": ["The moments are spins alone, and a site's is that within a sphere whose radius is about 0.4 of its atom's shortest bond.", "The values with spin–orbit coupling rest on a further run, with no atom moved and the spins started along c. All the others leave it out.", "In our tests on five chlorides and bromides, the gap in r²SCAN with a U was up to 1.5 eV too narrow. We have tested no fluoride, whose gap may be several eV too narrow."], "caution": "Some of these results are doubtful; see the notes after them.", "structure": {"cell": {"a": 10.691, "b": 5.909, "c": 6.177, "beta": 121.12}, "sites": [["K", "4i", 0.2592, 0, 0.7741], ["Cr", "2a", 0, 0, 0], ["Sn", "2d", 0, 0.5, 0.5], ["F", "4i", 0.2503, 0, 0.3387], ["F", "8j", 0.0533, 0.2364, 0.8309]], "relaxed_in": "r²SCAN+U (U = 1 eV on Cr)", "starting_structure": "a calculated one from the Alexandria database"}, "values": {"magnetic_order": "antiferromagnetic", "kind_of_order_is_decided_in_this_method": true, "net_moment_μB_per_formula_unit": 0.0, "site_moments_μB": {"Cr": [3.12, -3.12]}, "with_spin_orbit": {"sizes_of_spin_moments_μB": {"Cr": 3.12}}, "without_it_on_the_same_k_points": {"sizes_of_spin_moments_μB": {"Cr": 3.12}}, "list_of_orders": [{"order": "the ground state's order (spins opposed in none of the Cr–Cr pairs at 5.91 Å, none at 6.11 Å and all at 6.18 Å)", "energy_meV_per_magnetic_atom": -1.2}, {"order": "spins opposed in all of the Cr–Cr pairs at 5.91 Å, half at 6.11 Å and none at 6.18 Å", "energy_meV_per_magnetic_atom": -1.0}, {"order": "spins opposed in none of the Cr–Cr pairs at 5.91 Å, all at 6.11 Å and all at 6.18 Å", "energy_meV_per_magnetic_atom": -1.0}, {"order": "parallel spins", "energy_meV_per_magnetic_atom": 0}]}, "ground_state": {"method": "r²SCAN+U", "program": "dft", "energy_above_hull_meV_per_atom": 173}, "notes_on_the_results": {"notes": ["By their coarse meshes of k-points, the list's energies can be several meV off.", "Spins are parallel out to 6.11 Å, and opposed in all of the Cr–Cr pairs at 6.18 Å and in all at 6.43 Å. The spins form alternating (001) layers, 5.3 Å apart.", "This is the lowest state found from six collinear starts. The list's distances and energies, per Cr, are from rougher runs with fewer k-points, on the structure relaxed from parallel spins. With the full k-points, and relaxed only where that promised a gain, this state lies 1.3 meV per Cr below parallel spins. Relaxing this order promised next to no gain, so its structure is the one to which the parallel start relaxed. The list leaves out further states, from 0.0 up.", "The electrons with a U may settle in several states, and this is the lowest that a search found in this cell."]}}